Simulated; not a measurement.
{"subject": "Diffusion of one Au adatom on Cu(110) under 1.5% of biaxial compression", "series": ["Adatoms on Cu(110) under 1.5% of biaxial compression, in which the adatom changes", "Au adatoms on Cu(110), under strain, in which the biaxial strain changes"], "substrate": "The cell has Cu₈₄ and one adatom, in 9.92 × 10.52 Å at 90°, and is 23.1 Å high. It was cut from the fcc crystal (a = 3.561 Å in r²SCAN+rVV10), with close-packed rows along x, and its lowest 36 atoms are held. The clean slab was relaxed in each semilocal method, also from one random shake, which found nothing lower by over 0.02 eV. No other reconstruction was tried, whatever the real face does.", "method": {"r²SCAN+rVV10": "Plane-wave PAW in the DFT code, with a cutoff of 450 eV (the middle of a smooth one), 3 × 3 k-points centred on Γ, Gaussian smearing of 0.15 eV extrapolated to zero, and a dipole correction. Sites and saddles were run without spin, unless a test of each found a lower magnetic state. Each site and saddle is converged to 0.03 eV/Å on DFT's own forces, and each saddle's DFT curvature along its path is negative or nearly zero, unless a doubt says otherwise. Forces had an SCF tolerance of 1e-6 eV an atom, which is looser than the default. Each energy had the default, and the program's search for lower electronic states.", "PBEsol": "Converged in the same way at its own lattice constant (+0.1%), with a cutoff of 420 eV. Its points began at r²SCAN+rVV10's, and it had no search of its own for other sites or paths.", "RPBE": "Converged in the same way at its own lattice constant (+3.2%), with a cutoff of 420 eV. Its points began at r²SCAN+rVV10's, and it had no search of its own for other sites or paths.", "search": "The learned potential PET-MAD-S v1.6.0, corrected to this case's 19 r²SCAN+rVV10 points, proposed the structures. From 6 unlike places it found 1 site and traced 2 paths between sites, and 2 exchanges with one surface atom, of which DFT followed the lowest if it came within about 0.6 eV of the hops. Every energy here is DFT's, but which sites a saddle joins, and the stability of each point in other directions, rest on that corrected potential.", "left_out": "The energies have no zero-point or thermal part, and no spin–orbit coupling. The cell is neutral, and the surface has no defects but those named."}, "known_errors": ["No measurement on a strained, capped, alloyed or partly covered metal was compared. Against 87 measured barriers on flat faces, mostly of metals, r²SCAN+rVV10's median error is 26% (0.08 eV), more often too high than too low, which misses our mark of 20%. Between cases that share an adatom or a substrate and differ by over 0.1 eV, it has the right order in 169 of 186 pairs, with a mean error of 47% of the mean difference. The measurements have errors too, and those of different laboratories sometimes differ severalfold. On the 67 that all three have, the median errors are 25% in r²SCAN+rVV10, 26% in PBEsol and 19% in RPBE.", "Against 26 measured adsorption energies of metal atoms, nearly all on metals, r²SCAN+rVV10's median error is 26% (0.53 eV; always guessing the measured median gives 15%), and it binds too strongly in 21. That misses our mark of 10%.", "A harder search from other starts, begun on another potential, was made for 24 random cases of this sort. It changed none of 31 barriers by over 0.03 eV, and 2 more had a value in only one of the searches. Rearranged structures are only met by chance, and it met one over 0.1 eV below the usual search's lowest in 1 of those cases. In one its lowest site was 1.6 eV (20%) higher.", "In 15 random cases on flat metals, two more layers with a finer k-mesh and more vacuum changed barriers by a mean of 0.01 eV (2% of their mean size) and at most 0.03 eV, and adsorption energies by a mean of 0.04 eV (1% or less of their mean size) and at most 0.14 eV. In 1 case the larger cell gave no barrier. In one more the two cells' lowest sites were unlike structures, 2.8 eV apart.", "In 11 random cases on flat metals, a wider cell changed barriers by a mean of 0.01 eV (3% of their mean size) and at most 0.07 eV, and adsorption energies by a mean of 0.04 eV (1% of their mean size) and at most 0.11 eV. In one more the two cells' lowest sites were unlike structures, 1.1 eV apart."], "meanings": "An adsorption energy is from the clean slab and the free atom, and is negative where the atom binds. A barrier for hopping is the highest saddle on the lowest route that was found from the adatom's lowest site to a copy of it, less that site's energy. A structure counts as rearranged, and not as a site, if an atom of the slab has left its place, or if the adatom lies over 2 Å below where it would touch the slab from above (by covalent radii). In an exchange the adatom takes a surface atom's place, and that atom becomes the adatom. Its barrier also counts from the lowest site.", "energies_eV": {"barrier for hopping, in the easiest direction": {"r²SCAN+rVV10": 0.42, "PBEsol": 0.426, "RPBE": 0.347}, "barrier for hopping, in any other direction": {"r²SCAN+rVV10": 1.058, "PBEsol": 1.096, "RPBE": 0.729}, "barrier for exchange with a surface atom": {"r²SCAN+rVV10": 0.309, "PBEsol": 0.321, "RPBE": 0.292}, "adsorption energy": {"r²SCAN+rVV10": -3.981, "PBEsol": -3.88, "RPBE": -2.827}}, "agreement_between_methods": ["The barrier for hopping spans 0.079 eV among these 3 methods, or 20% of their mean size.", "The adsorption energy spans 1.154 eV among these 3 methods, or 32% of their mean size.", "Of the easiest hop and exchange, exchange is lower in r²SCAN+rVV10, PBEsol and RPBE.", "They agree on the sign of each energy that more than one of them gives."], "rates_per_second": {"about": "At 25, 100, 250 and 400 °C, for crossing one copy of that saddle from the site that its barrier counts from, by transition-state theory with no tunnelling or recrossing. Every method takes r²SCAN+rVV10's prefactors, which treat the adatom alone, on a held slab, as a quantum harmonic oscillator. The prefactors haven't been checked against measurements, and an error of 0.1 eV in a barrier changes a rate 49-fold at 25 °C and 5.6-fold at 400 °C.", "hopping, in the easiest direction": {"prefactor": "1.5e12, 1.5e12, 1.5e12, 1.5e12 (from vibrations of 1.8, 2.8 and 3.1 THz at the site, and 3.0 and 3.3 THz across the saddle)", "r²SCAN+rVV10": "1.2e5, 3.3e6, 1.4e8, 1.1e9", "PBEsol": "9.7e4, 2.7e6, 1.2e8, 1.0e9", "RPBE": "2.1e6, 3.2e7, 7.0e8, 3.9e9", "fastest_over_slowest": "22, 12, 5.8, 3.9"}, "hopping, in any other direction": {"prefactor": "2.3e12, 2.3e12, 2.3e12, 2.3e12 (from vibrations of 1.8, 2.8 and 3.1 THz at the site, and 1.9 and 3.5 THz across the saddle)", "r²SCAN+rVV10": "3.0e-6, 1.2e-2, 1.5e2, 2.7e4", "PBEsol": "6.8e-7, 3.6e-3, 6.3e1, 1.4e4", "RPBE": "1.1e0, 3.3e2, 2.2e5, 7.9e6", "fastest_over_slowest": "1.6e6, 9.1e4, 3.4e3, 5.6e2"}, "exchange with a surface atom": {"prefactor": "1.5e12, 1.5e12, 1.5e12, 1.5e12 (assumed to be that for hopping in the easiest direction, so these rates may be tenfold off or more)", "r²SCAN+rVV10": "9.2e6, 1.0e8, 1.6e9, 7.5e9", "PBEsol": "5.8e6, 7.1e7, 1.2e9, 6.1e9", "RPBE": "1.8e7, 1.8e8, 2.4e9, 1.0e10", "fastest_over_slowest": "3.1, 2.5, 1.9, 1.6"}}, "routes_in_r²SCAN+rVV10": {"barrier for hopping, in the easiest direction": "The route runs along the close-packed rows. On the corrected potential the route has 1 move, of 2.5 Å, and advances by (-2.5, 0.0) Å.", "barrier for hopping, in any other direction": "The route runs across the close-packed rows. On the corrected potential the route has 1 move, of 3.5 Å, and advances by (0.0, -3.5) Å.", "barrier for exchange with a surface atom": "On the corrected potential the Cu atom that is pushed out ends 4.5 Å from where the adatom was, across the close-packed rows."}, "sites_and_saddles_in_r²SCAN+rVV10": {"lowest site": {"place": "a hollow of the trough", "nearest_neighbours_A": "1 Cu at 2.56, 4 Cu at 2.57", "height_over_the_clean_slab's_outermost_atom_A": 1.37, "most_displaced_atom_of_the_slab": "Cu, by 0.07 Å", "adatom's_Bader_charge_e": -0.42, "adatom's_Hirshfeld_moment_muB": 0.0, "change_in_the_work_function_eV": 0.07, "atoms_around_the_adatom_A": "Au 0.00 0.00 0.00; Cu 0.00 0.00 -2.56; Cu -1.26 1.81 -1.32; Cu 1.26 1.81 -1.32; Cu -1.25 -1.81 -1.32; Cu 1.26 -1.81 -1.32; Cu -2.49 0.00 -2.53; Cu 2.49 0.00 -2.53"}, "saddle of the hop in the easiest direction": {"energy_over_the_lowest_site_eV": 0.42, "place": "a long bridge, in the trough", "nearest_neighbours_A": "2 Cu at 2.43, 2 Cu at 2.74", "height_over_the_clean_slab's_outermost_atom_A": 1.36, "most_displaced_atom_of_the_slab": "Cu, by 0.26 Å", "adatom's_Bader_charge_e": -0.39, "adatom's_Hirshfeld_moment_muB": 0.0, "change_in_the_work_function_eV": 0.05, "adatom's_rough_share_of_the_motion_along_the_path": 0.93, "atoms_around_the_adatom_A": "Au 0.00 0.00 0.00; Cu 0.00 2.01 -1.36; Cu 0.00 -2.01 -1.36; Cu -1.22 0.00 -2.45; Cu 1.22 0.00 -2.45; Cu -2.46 -1.79 -1.32; Cu -2.46 1.79 -1.32; Cu 2.46 -1.79 -1.32; Cu 2.46 1.79 -1.32"}, "saddle of the hop in another direction": {"energy_over_the_lowest_site_eV": 1.058, "place": "a short bridge, on a row", "nearest_neighbours_A": "2 Cu at 2.44", "height_over_the_clean_slab's_outermost_atom_A": 2.16, "most_displaced_atom_of_the_slab": "Cu, by 0.07 Å", "adatom's_Bader_charge_e": -0.4, "adatom's_Hirshfeld_moment_muB": 0.0, "change_in_the_work_function_eV": 0.24, "adatom's_rough_share_of_the_motion_along_the_path": 0.99, "atoms_around_the_adatom_A": "Au 0.00 0.00 0.00; Cu 1.26 0.01 -2.09; Cu -1.26 0.01 -2.09; Cu 0.00 -1.74 -3.32; Cu 0.00 1.76 -3.33; Cu -1.24 -3.49 -2.15; Cu 1.24 -3.49 -2.15; Cu -1.24 3.51 -2.15; Cu 1.24 3.51 -2.15; Cu -3.73 0.01 -2.15; Cu 3.73 0.01 -2.15"}, "saddle of the exchange": {"energy_over_the_lowest_site_eV": 0.309, "nearest_neighbours_A": "2 Cu at 2.50, 1 Cu at 2.51, 1 Cu at 2.59, 1 Cu at 2.86, 1 Cu at 2.91", "height_over_the_clean_slab's_outermost_atom_A": 1.12, "most_displaced_atom_of_the_slab": "Cu, by 1.01 Å, with its neighbours 1 Cu at 2.36, 1 Cu at 2.38, 1 Au at 2.50, 1 Cu at 2.55, 2 Cu at 2.62 Å", "adatom's_Bader_charge_e": -0.46, "adatom's_Hirshfeld_moment_muB": 0.0, "change_in_the_work_function_eV": 0.1, "adatom's_rough_share_of_the_motion_along_the_path": 0.46, "atoms_around_the_adatom_A": "Au 0.00 0.00 0.00; Cu 0.66 0.29 -2.39; Cu -0.63 -2.34 -0.59; Cu -0.64 2.17 -1.09; Cu 1.81 -1.51 -1.07; Cu -1.80 0.25 -2.20; Cu 1.83 1.99 -1.06; Cu -3.01 -1.54 -1.08; Cu -3.09 2.05 -1.10; Cu 3.13 0.25 -2.28; Cu -0.60 -1.48 -3.58; Cu 0.66 -3.25 -2.37; Cu -0.60 2.05 -3.59"}, "end of the exchange": {"nearest_neighbours_A": "2 Cu at 2.54, 2 Cu at 2.57, 1 Cu at 2.59, 1 Cu at 2.64, 1 Cu at 2.69, 1 Cu at 2.76", "height_over_the_clean_slab's_outermost_atom_A": 0.29, "most_displaced_atom_of_the_slab": "Cu, by 2.58 Å, with its neighbours 2 Cu at 2.37, 1 Cu at 2.45, 1 Cu at 2.47, 1 Au at 2.54 Å", "place": "in the place of the atom that it pushed out", "adatom's_Bader_charge_e": -0.48, "adatom's_Hirshfeld_moment_muB": 0.0, "change_in_the_work_function_eV": 0.0, "atoms_around_the_adatom_A": "Au 0.00 0.00 0.00; Cu 2.52 -0.06 -0.26; Cu -1.44 -1.91 0.87; Cu -2.56 -0.03 -0.23; Cu 1.24 1.69 -1.48; Cu -1.27 1.70 -1.48; Cu 1.23 -1.84 -1.43; Cu -1.27 -1.84 -1.49; Cu -0.02 -0.08 -2.76; Cu -0.02 3.42 -0.28; Cu -0.04 -3.62 -0.24; Cu 2.47 -0.09 -2.76; Cu -2.51 -0.08 -2.76"}}, "clean_surface": {"work_function_eV": {"r²SCAN+rVV10": 4.38, "PBEsol": 4.43, "RPBE": 4.14}, "top_layer's_d_band_centre_from_the_Fermi_level_eV": {"r²SCAN+rVV10": {"Cu": -2.48}}}, "free_atom": {"moment_muB": {"r²SCAN+rVV10": 1.0, "PBEsol": 1.0, "RPBE": 1.0}}, "run_times": ["r²SCAN+rVV10 relaxation of a bulk metal in the DFT code (1 atoms): 8 s on 8 vCPUs (AMD EPYC).", "r²SCAN+rVV10 relaxation of a clean slab (84 atoms): 403 s on 16 vCPUs (AMD EPYC).", "search for sites and paths on the learned potential PET-MAD-S v1.6.0 (85 atoms): 197 s on 8 vCPUs (AMD EPYC).", "r²SCAN+rVV10 single points that steer the search in the DFT code, 3 runs (85 atoms): 10 to 19 s each on one H100.", "search for sites and paths on the learned potential PET-MAD-S v1.6.0, corrected to the DFT points so far, 3 runs (85 atoms): 140 to 548 s each on 8 vCPUs (AMD EPYC, Intel Xeon).", "r²SCAN+rVV10 points that settle a minimum, and its search for lower states, in the DFT code, 2 runs (85 atoms): 41 to 42 s each on one H100.", "r²SCAN+rVV10 points that settle a saddle, and its search for lower states, in the DFT code, 4 runs (85 atoms): 41 to 79 s each on one H100.", "r²SCAN+rVV10 single point of a clean slab, with the search for lower states, in the DFT code (84 atoms): 498 s on 16 vCPUs (AMD EPYC).", "r²SCAN+rVV10 states of a free atom in the DFT code (1 atoms): 21 s on 8 vCPUs (AMD EPYC).", "r²SCAN+rVV10 single points for the adatom's vibrations in the DFT code, 3 runs (85 atoms): 22 to 30 s each on one H100.", "PBEsol relaxation of a bulk metal in the DFT code (1 atoms): 7 s on 8 vCPUs (AMD EPYC).", "PBEsol relaxation of a clean slab, 2 runs (84 atoms): 37 to 321 s each on 16 vCPUs (AMD EPYC).", "PBEsol single point of a clean slab, with the search for lower states, in the DFT code (84 atoms): 442 s on 16 vCPUs (Intel Xeon).", "PBEsol states of a free atom in the DFT code (1 atoms): 10 s on 8 vCPUs (AMD EPYC).", "PBEsol points that settle a minimum, and its search for lower states, in the DFT code (85 atoms): 32 s on one H100.", "PBEsol points that settle a saddle, and its search for lower states, in the DFT code, 4 runs (85 atoms): 30 to 59 s each on one H100.", "RPBE relaxation of a bulk metal in the DFT code (1 atoms): 6 s on 8 vCPUs (AMD EPYC).", "RPBE relaxation of a clean slab, 2 runs (84 atoms): 31 to 713 s each on 16 vCPUs (AMD EPYC, Intel Xeon).", "RPBE single point of a clean slab, with the search for lower states, in the DFT code (84 atoms): 441 s on 16 vCPUs (Intel Xeon).", "RPBE states of a free atom in the DFT code (1 atoms): 9 s on 8 vCPUs (AMD EPYC).", "RPBE points that settle a minimum, and its search for lower states, in the DFT code (85 atoms): 37 s on one H100.", "RPBE points that settle a saddle, and its search for lower states, in the DFT code, 4 runs (85 atoms): 33 to 62 s each on one H100."]}